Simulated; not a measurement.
{"formula": "C9H10N4S2", "space_group": "P-1", "property": "point defect", "of": {"defect": "H vacancy", "site": ["H", "2i", 0.1328, 0.0578, 0.0004]}, "method": {"name": "DD-RSH-CAM supercell at one k-point, with the atoms held where r²SCAN+rVV10 left them after a search in PBEsol, and corrected for its size", "program": "VASP 6.6.1, with our DFT code for the band gap and the permittivities, and pydefect 0.10.1 for the correction"}, "notes": ["The remaining notes are on the crystal's structure and ground state.", "In a crystal of molecules, the gap in r²SCAN+rVV10 was typically 35 to 45% narrower than by G₀W₀ in our tests."], "caution": "Some of these results are doubtful; see the notes after them.", "structure": {"cell": {"a": 6.81, "b": 9.19, "c": 9.471, "alpha": 68.49, "beta": 72.32, "gamma": 73.67}, "sites": [["C", "2i", 0.0264, 0.176, 0.4811], ["C", "2i", 0.0875, 0.7186, 0.4414], ["C", "2i", 0.1881, 0.3624, 0.0768], ["C", "2i", 0.205, 0.0777, 0.0789], ["C", "2i", 0.2578, 0.2393, 0.0133], ["C", "2i", 0.2644, 0.1551, 0.607], ["C", "2i", 0.2729, 0.6456, 0.9447], ["C", "2i", 0.3871, 0.7151, 0.8038], ["C", "2i", 0.3945, 0.4344, 0.8433], ["H", "2i", 0.0308, 0.856, 0.5962], ["H", "2i", 0.0883, 0.3717, 0.1871], ["H", "2i", 0.0948, 0.063, 0.1918], ["H", "2i", 0.1328, 0.0578, 0.0004], ["H", "2i", 0.1859, 0.6993, 0.035], ["H", "2i", 0.2437, 0.6504, 0.4458], ["H", "2i", 0.3441, -0.0162, 0.0932], ["H", "2i", 0.4147, 0.8356, 0.7585], ["H", "2i", 0.4626, 0.1632, 0.7251], ["H", "2i", 0.4306, 0.958, 0.4016], ["N", "2i", 0.2241, 0.1044, 0.5072], ["N", "2i", 0.2768, 0.4875, 0.9667], ["N", "2i", 0.3879, 0.2851, 0.8668], ["N", "2i", 0.4437, 0.1064, 0.6566], ["S", "2i", 0.0573, 0.2968, 0.6726], ["S", "2i", 0.5057, 0.5845, 0.6939]], "relaxed_in": "r²SCAN+rVV10", "starting_structure": "a measured one from the Crystallography Open Database"}, "values": {"host_band_gap_eV": 5.89, "stable_charges": [1, 0, -1], "transition_levels": [{"charges": "+1/0", "above_valence_band_eV": 0.98, "below_conduction_band_eV": 4.91}, {"charges": "0/-1", "above_valence_band_eV": 4.25, "below_conduction_band_eV": 1.64}]}, "ground_state": {"method": "r²SCAN+rVV10", "program": "our DFT code", "energy_above_hull_meV_per_atom": 216, "magnetic_order": "none"}, "notes_on_the_results": {"notes": ["Charges from +3 to −1 were calculated, in a supercell of 100 atoms whose images lie 9.8 Å apart. There, at one mean-value k-point, away from Γ, VASP relaxed ten defect structures with PBEsol, and then, with r²SCAN+rVV10, the best at each charge that the defect held. A relaxation stops, often at its first step in the second functional, once it is predicted to gain under 4 meV more in the first or 8 meV in the second, and that gain is counted. One that runs out of steps may have up to 50 meV left. The size correction (after Kumagai and Oba) uses a static permittivity of 3.4 to 3.9 by axis. Of two sites it is on the one that is lowest at a charge of +1, by 0.02 eV in PBEsol. Its other charges were started only there, and on another site its levels may differ. Of the ten sites that H has, only three were calculated.", "VASP then ran DD-RSH-CAM on three of the defect's structures and on the perfect cell, with the atoms held. Those are the states that were stable in r²SCAN or might become so, and the hybrid hasn't tested any other charge. The valence-band top is the perfect cell's highest level, moved by r²SCAN's step from its k-point to the true top, and the gap of 5.9 eV is DD-RSH-CAM's by our DFT code. DD-RSH-CAM's share of exact exchange falls from 100% at short range to 34% at long range, which is the inverse of the crystal's electronic permittivity, and is half way between at 0.4 Å.", "As the Fermi level rises through the gap, the defect's charge goes from +1 to 0, then −1. (+1/0) lies 0.98 eV above the valence-band top and 4.91 eV below the conduction-band bottom. (0/−1) lies 4.25 eV above the valence-band top and 1.64 eV below the conduction-band bottom.", "Counting from the valence-band top, the study from r²SCAN+rVV10's energies, in HSE06's gap of 4.2 eV, has (+1/0) at 0.32 eV; (0/−1) at 2.96 eV. That puts (+1/0) 3.89 eV and (0/−1) 1.24 eV below HSE06's conduction-band bottom. Not all of that study's levels are settled.", "At a charge of +1, its nearest C (at first 1.10 Å away) moves about 0.6 Å outwards. At a charge of 0, with one unpaired electron and 66% of the atoms' spin on two C, its nearest C (at first 1.10 Å away) moves about 0.15 Å outwards. At a charge of −1, its nearest C (at first 1.10 Å away) moves about 0.1 Å inwards.", "At a charge of +1, DD-RSH-CAM leaves a force of 1.1 eV/Å, net of any in the perfect cell, on an atom, so that state might gain up to some tenths of an eV by relaxing.", "It didn't settle on every site, so a lower one may have been missed.", "In the study in r²SCAN, the last hole at a charge of +1 is bound hardly more deeply, if at all, than one that traps itself in the perfect crystal, which gains perhaps 0.22 eV with its self-interaction avoided. So it may belong or pass to the host, and that charge may not be stable."], "on_the_method": {"known_error": "This sort of defect wasn't checked systematically, but donors' levels deeper than 0.1 eV were 0.4 eV from measured ones on average, and anion vacancies' 0.2 eV."}}, "run_times": {"this_property": ["Our DFT code, r²SCAN DFPT permittivity and Born charges with their ground state (50 atoms, 24 k-points, further k-points of its own for the field's response): 67 s on 16 vCPUs (Intel Xeon).", "Our DFT code, RPA@r²SCAN dielectric matrix at one q-point with its ground state (50 atoms, 2 k-points, 2,151 empty bands, 100 eV screening cutoff): 3.9 min on 16 vCPUs (Intel Xeon).", "Our DFT code, DD-RSH-CAM single point (50 atoms, 12 k-points): 2.6 min on 16 vCPUs (Intel Xeon).", "Our DFT code, DD-RSH-CAM's screened stand-in single point with band energies (50 atoms, 12 k-points, bands at 3 k-points): 5.9 min on 16 vCPUs (Intel Xeon).", "Our DFT code, r²SCAN single point, 2 runs (50 atoms): 9 s (24 k-points) and 13 s (80 k-points) on 16 vCPUs (AMD EPYC).", "Our DFT code, r²SCAN single point with band energies, 4 runs (50 atoms): from 9 s (45 k-points, bands at 4 k-points) to 25 s (24 k-points, bands at 93 k-points) on 16 vCPUs (AMD EPYC), summing to 61 s.", "Our DFT code, HSE06 single point with band energies (50 atoms, 12 k-points, bands at 3 k-points): 2.4 min on 16 vCPUs (AMD EPYC).", "Our DFT code, r²SCAN DFPT Γ-point phonons, permittivity and Born charges with their ground state (50 atoms, 24 k-points, further k-points of its own for the field's response): 99 s on 16 vCPUs (AMD EPYC).", "pydefect, finite-size charge corrections, 10 runs: 2 to 3 s each on 4 vCPUs, summing to 23 s.", "Its runs, timed or not, include those on the perfect crystal, and the semilocal search for the defect's structures."]}}